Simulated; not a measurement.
{"formula": "LiSi2B", "space_group": "P4_2/nmc", "property": "effective masses", "method": {"name": "r²SCAN without spin–orbit coupling or phonons, as the bare bands' conductivity masses, averaged over each edge's carriers at 300 K", "program": "The DFT code and BoltzTraP2 26.3.1", "known_error": "In our tests against HSE06 with spin–orbit coupling, r²SCAN's mean masses were 8% off for the electrons of 12 semiconductors and 13% off for the holes of nine, which were mostly too light."}, "notes": ["A carrier's mass is the harmonic mean over directions.", "The distance to the next band is the least at one k-point, among the states within 0.1 eV of the edge.", "Coordinates of k are in the reciprocal axes of the conventional cell.", "The remaining notes are on the crystal's structure and ground state.", "The gap in r²SCAN is typically 20 to 30% too narrow, by our tests."], "structure": {"origin_choice": 2, "cell": {"a": 6.821, "c": 8.825}, "sites": [["Li", "8g", 0.25, 0.5037, 0.077], ["Si", "8g", 0.25, 0.0692, 0.3639], ["Si", "8g", 0.25, 0.5668, 0.6203], ["B", "8f", 0.5083, 0.4917, 0.25]], "relaxed_in": "r²SCAN", "starting_structure": "a calculated one from the Materials Project"}, "values": {"electron_mass_mₑ": 0.53, "electron_masses_by_direction_mₑ": {"in the ab plane": 0.41, "along c": 1.4}, "electron_density_of_states_mass_mₑ": 2.4, "effective_density_of_conduction_states_at_300_K_per_cm3": 9.2e+19, "conduction_bottom_at": "near k = (0.43, 0, 0.24)", "distance_to_the_next_conduction_band_eV": 0.0, "hole_mass_mₑ": 0.28, "hole_masses_by_direction_mₑ": {"in the ab plane": 0.33, "along c": 0.22}, "hole_density_of_states_mass_mₑ": 0.28, "effective_density_of_valence_states_at_300_K_per_cm3": 3.7e+18, "valence_top_at": "Γ", "distance_to_the_next_valence_band_eV": 0.5}, "ground_state": {"method": "r²SCAN", "program": "dft", "energy_above_hull_meV_per_atom": 5, "magnetic_order": "none"}, "run_times": {"this_property": ["r²SCAN single point with band energies, 6 runs (32 atoms, 36 k-points): from 8 s (bands at 24 k-points) to 28 s (bands at 320 k-points) on 16 vCPUs (AMD EPYC), summing to 2.0 min.", "BoltzTraP2, band interpolation and Boltzmann transport (32 atoms, 8 bands, 625 irreducible k-points): 10 s on 4 vCPUs (AMD EPYC).", "Together these used 33 vCPU-minutes."]}}